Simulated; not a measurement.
{"guest": "Mg", "face": "tetragonal WSi₂(112)", "about": "Mg in place of Si, from the face inwards. That bears on whether it gathers at the face of a growing film of WSi2, or is buried in it. The face was cut from the crystal with a = 3.23, c = 7.86 Å, with Si outermost. Its outer atoms shift off their symmetric places, in patterns that lie within 0.02 eV a cell of one another.", "method": "Plane-wave PAW DFT in VASP 6.6.1, with its usual datasets at 450 eV. rev-vdW-DF2 made the structures, from the proposals of the learned potential PET-MAD. RPBE, BEEF-vdW and r²SCAN+rVV10 are single points on those, with all lengths scaled to each one's own lattice. The face is an ideal one, in a small cell with no other defect, and energies are electronic unless they say otherwise. The slab is W20Si48, 10.4 Å thick with its lowest 20 atoms held, in a cell of 0.83 nm² by 24 Å. Its k-mesh is 3×2 shifted for structures and 4×4 shifted for energies, which are extrapolated from a Gaussian smearing of 0.2 eV, and have a dipole correction. The slab's runs have no spin, and each state was tested for a magnet from one start in rev-vdW-DF2. Against rev-vdW-DF2's, lengths are +0.5% in RPBE, +0.0% in BEEF-vdW, -0.6% in r²SCAN+rVV10. The guest is counted from solid Mg, and the atom that it replaces from solid Si, which needn't be in equilibrium with this compound.", "search": "One Si atom was replaced in each of 4 of its planes. At each site, PET-MAD relaxed 32 starts up to 1.5 Å off the site, and DFT the lowest one or two that stayed within 2.4 Å of it and left the other atoms on theirs. Any structure in which whole planes of the film had slid was set aside, even if lower, since these values are for the unfaulted film. The guest may be lower between the atoms, on top of the face, or where a neighbour has filled the site, none of which is sought here, and nor is any barrier.", "known_errors": ["Our check against measurements, mostly quoted ones, had only lone atoms in pure metals, with no halogen and only two on a lattice site. It added the interstitials' zero-point energies. For the deepest H's energy against the enthalpy of solution in the bulk, in 14 cases (H), rev-vdW-DF2 was off by a mean 0.11 eV (24% of their mean size), and by 21% in the changes between them, which met our mark. The first figure is 42% in RPBE, 52% in BEEF-vdW and 23% in r²SCAN+rVV10. For the face's state against the deepest, beside the enthalpy of segregation, in 15 cases (C, S, Si and H), rev-vdW-DF2 was off by a mean 0.29 eV (23% of their mean size), and by 56% in the changes between them, which missed our mark. The first figure is 25% in RPBE, 25% in BEEF-vdW and 30% in r²SCAN+rVV10. Those on a lattice site were off by 0.70 eV (50%) and 0.75 eV (79%), against measurements that we had marked beforehand as weak.", "In random samples, the differences between a case's states and tops moved by a mean 0.01 eV (1% of their mean size) and at most 0.10 eV, in 174 cases, with two more k-points each way in rev-vdW-DF2. Lone atoms' formation energies then moved by a mean 0.01 eV (1% of their mean size) and at most 0.14 eV, in 171 cases. The Bader charges' grid wasn't tested.", "Our DFT code, a second code with its own datasets, differed on the energies between states and tops by a mean 0.02 eV (1% of their mean size) and at most 0.14 eV, in 122 cases, and in r²SCAN+rVV10 by a mean 0.02 eV (1% of their mean size) and at most 0.15 eV, in 122 cases. It didn't repeat the formation energies.", "On lattice sites, a larger slab moved those differences in rev-vdW-DF2 by a mean 0.11 eV (13% of their mean size) and at most 0.53 eV, in 18 cases, and the formation energies by a mean 0.09 eV (5% of their mean size) and at most 0.59 eV, in 20 cases.", "Between the atoms, a larger slab moved those differences in rev-vdW-DF2 by a mean 0.08 eV (4% of their mean size) and at most 0.37 eV, in 9 cases, and the formation energies by a mean 0.05 eV (4% of their mean size) and at most 0.20 eV, in 9 cases.", "With three times the starts, on the same potential, 1 of 119 states and 1 of 15 tops were new or over 0.05 eV lower."], "sites": [{"site_under_the_outermost_atoms_Å": 0.0, "the_guest_lies": "in the site", "formation_energy_eV": {"rev-vdW-DF2": -0.46, "RPBE": -0.32, "BEEF-vdW": -0.38, "r²SCAN+rVV10": -0.45, "range": "0.14 eV, 35% of their mean size", "signs": "agree"}, "energy_over_that_at_4.4_Å_eV": {"rev-vdW-DF2": -1.88, "RPBE": -1.84, "BEEF-vdW": -1.91, "r²SCAN+rVV10": -1.92, "range": "0.08 eV, 4% of their mean size", "signs": "agree"}, "in_rev-vdW-DF2": {"move_off_the_site_Å": 0.37, "height_over_the_clean_face's_outermost_atoms_Å": 0.37, "nearest_neighbours_Å": {"Si": [2.76, 2.77, 2.81, 3.08, 3.1], "W": [2.77, 2.92]}, "bader_charge_e": 1.33, "largest_move_of_a_film_atom_Å": 0.1, "it_and_its_neighbours_Å": "Mg 0.00 0.00 0.37; Si -2.26 1.33 -0.50; Si 2.27 1.33 -0.50; W 0.01 -2.24 -1.26; Si 0.00 0.13 -2.44; W 0.01 2.44 -1.24; Si -2.24 -0.95 -1.52; Si 2.25 -0.96 -1.54"}}, {"site_under_the_outermost_atoms_Å": 0.5, "the_guest_lies": "in the site", "formation_energy_eV": {"rev-vdW-DF2": -0.12, "RPBE": -0.01, "BEEF-vdW": -0.07, "r²SCAN+rVV10": -0.15, "range": "0.14 eV, of values near zero", "signs": "too near zero to tell"}, "energy_over_that_at_4.4_Å_eV": {"rev-vdW-DF2": -1.54, "RPBE": -1.52, "BEEF-vdW": -1.6, "r²SCAN+rVV10": -1.62, "range": "0.10 eV, 6% of their mean size", "signs": "agree"}, "in_rev-vdW-DF2": {"move_off_the_site_Å": 0.61, "height_over_the_clean_face's_outermost_atoms_Å": 0.08, "nearest_neighbours_Å": {"Si": [2.73, 2.74, 2.75, 3.05], "W": [2.88, 2.88, 3.21]}, "bader_charge_e": 1.39, "largest_move_of_a_film_atom_Å": 0.18, "it_and_its_neighbours_Å": "Mg 0.00 0.00 0.08; Si -0.01 2.11 -1.65; Si 2.41 -1.31 -0.03; Si -2.41 -1.31 -0.03; W -2.36 0.99 -1.23; W 2.36 0.99 -1.23; Si 0.00 -2.43 -1.76; W 0.00 -0.13 -3.12"}}, {"site_under_the_outermost_atoms_Å": 2.5, "the_guest_lies": "in the site", "formation_energy_eV": {"rev-vdW-DF2": 1.39, "RPBE": 1.49, "BEEF-vdW": 1.49, "r²SCAN+rVV10": 1.43, "range": "0.10 eV, 7% of their mean size", "signs": "agree"}, "energy_over_that_at_4.4_Å_eV": {"rev-vdW-DF2": -0.03, "RPBE": -0.02, "BEEF-vdW": -0.03, "r²SCAN+rVV10": -0.04, "range": "0.02 eV, of values near zero", "signs": "too near zero to tell"}, "in_rev-vdW-DF2": {"move_off_the_site_Å": 0.08, "height_over_the_clean_face's_outermost_atoms_Å": -2.5, "nearest_neighbours_Å": {"Si": [2.54, 2.56, 2.62, 2.64, 2.72, 3.08], "W": [2.68, 2.71, 2.72, 2.73, 2.77]}, "bader_charge_e": 1.49, "largest_move_of_a_film_atom_Å": 0.46, "it_and_its_neighbours_Å": "Mg 0.00 0.00 -2.50; Si -0.47 -0.08 -0.01; Si -0.03 -2.24 -3.76; Si -0.03 2.30 -3.74; Si 2.23 -1.09 -1.59; W -0.03 0.08 -5.18; W -0.04 -2.33 -1.12; Si -2.34 -1.06 -1.62; W -0.04 2.37 -1.16; W 2.32 1.27 -3.16; W -2.38 1.26 -3.15; Si 2.22 -1.02 -4.37"}}, {"site_under_the_outermost_atoms_Å": 4.4, "the_guest_lies": "in the site", "formation_energy_eV": {"rev-vdW-DF2": 1.42, "RPBE": 1.51, "BEEF-vdW": 1.53, "r²SCAN+rVV10": 1.47, "range": "0.11 eV, 7% of their mean size", "signs": "agree"}, "in_rev-vdW-DF2": {"move_off_the_site_Å": 0.06, "height_over_the_clean_face's_outermost_atoms_Å": -4.35, "nearest_neighbours_Å": {"Si": [2.62, 2.63, 2.63, 2.66, 2.76, 3.08, 3.08], "W": [2.68, 2.7, 2.74, 2.74, 2.79]}, "bader_charge_e": 1.48, "largest_move_of_a_film_atom_Å": 0.29, "it_and_its_neighbours_Å": "Mg 0.00 0.00 -4.35; Si 2.28 -1.15 -3.76; Si -2.28 -1.15 -3.76; Si 0.00 2.24 -5.73; Si 0.00 -2.27 -5.74; W 0.00 -2.35 -3.07; W 0.00 2.37 -3.07; W 2.35 1.18 -5.13; W -2.35 1.18 -5.13; Si -0.02 0.02 -1.59; W 0.00 0.03 -7.14; Si -2.24 1.12 -2.56; Si 2.25 1.12 -2.56"}}], "run_times": ["rev-vdW-DF2 single points on a crystal at several volumes in VASP, 3 runs (2 to 3 atoms): 327 to 495 s each on 16 vCPUs (AMD EPYC, Intel Xeon).", "RPBE single points on a crystal at several volumes in VASP, 3 runs (2 to 3 atoms): 23 to 76 s each on 16 vCPUs (AMD EPYC, Intel Xeon).", "BEEF-vdW single points on a crystal at several volumes in VASP, 3 runs (2 to 3 atoms): 395 to 552 s each on 16 vCPUs (AMD EPYC).", "r²SCAN+rVV10 single points on a crystal at several volumes in VASP, 3 runs (2 to 3 atoms): 168 to 367 s each on 16 vCPUs (AMD EPYC).", "a search with the learned potential PET-MAD, 5 runs (68 atoms): 63 to 108 s each on 16 vCPUs (AMD EPYC).", "rev-vdW-DF2 relaxation of a slab in VASP, with the learned potential PET-MAD choosing the steps, 7 runs (68 atoms): 490 to 801 s each on 16 vCPUs (AMD EPYC, Intel Xeon).", "rev-vdW-DF2 single point on a slab in VASP, with Bader's charges by critic2, 6 runs (68 atoms): 442 to 696 s each on 16 vCPUs (AMD EPYC, Intel Xeon).", "RPBE, BEEF-vdW and r²SCAN+rVV10 single points on a slab in VASP, 5 runs (68 atoms): 2,344 to 4,024 s each on 16 vCPUs (AMD EPYC, Intel Xeon).", "rev-vdW-DF2 test for spin in VASP, 5 runs (68 atoms): 992 to 1,285 s each on 16 vCPUs (AMD EPYC, Intel Xeon)."]}